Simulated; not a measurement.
{"formula": "KFeSeS", "space_group": "C2", "property": "orbital make-up of the electronic states", "method": {"name": "r²SCAN+rVV10, with Löwdin's projections of the states", "program": "our DFT code", "known_error": "In our tests on 61 crystals, our DFT code and VASP agreed within 0.05 eV on a centre and 1 point on a share nine times in ten, but another choice of orbitals often changes a share by 10 to 60% of itself, and typically moves a centre by 0.1 eV, or by 0.3 for an early metal's d and 0.7 for a metal's p."}, "notes": ["Our DFT code projects the states on free atoms' orbitals, made orthogonal by Löwdin's method, and our own script averages over energy, so counts and shares are approximate.", "A shell's centre is the mean energy of the middle 80% of its filled states, over all its element's atoms, and its marks are the means around their 10% and 90% points. Its count includes its share of the bonds, so a formally empty shell has one too.", "Energies are from the valence-band top, and states are counted down to −12 eV, or −17 for K 3p, Se 4p and S 3p. A shell may have gaps between its marks, so its centre is a mean and needn't be a level. Weight in a distant band can pull a mark far out, and the centre too.", "The shares of the highest filled and the lowest empty state are means over any states that are degenerate with them. Those within 0.3 eV can differ, since a flatter band nearby can outweigh that state.", "The rest of the states lies in shells that aren't named, such as most elements' outer s, or in no orbital, as between the atoms. Most metals' empty p shells aren't projected on, so their neighbours' counts and shares take in part of that weight.", "These states are calculated without spin–orbit coupling, which would split Se 4p.", "The remaining notes are on the crystal's structure and ground state.", "Without a U, the gap in r²SCAN+rVV10 of a compound with moments on an open d shell can be several times too narrow.", "r²SCAN+rVV10 can choose the wrong magnetic order, or give one to a crystal that really has none."], "values": {"filled_shells": {"K 3p": {"electrons_per_atom": 6.0, "centre_eV": -13.7, "lower_mark_eV": -13.8, "upper_mark_eV": -13.4}, "Fe 3d": {"electrons_per_atom": 6.3, "centre_eV": -3.67, "lower_mark_eV": -4.9, "upper_mark_eV": -1.2}, "Se 4p": {"electrons_per_atom": 4.9, "centre_eV": -2.33, "lower_mark_eV": -4.4, "upper_mark_eV": -0.6}, "S 3p": {"electrons_per_atom": 4.9, "centre_eV": -2.72, "lower_mark_eV": -4.7, "upper_mark_eV": -0.7}}, "shares_within_0.3_eV_of_the_valence_band_top_percent": {"Se 4p": 48, "S 3p": 33, "Fe 3d": 16, "the rest": 3}, "shares_within_0.3_eV_of_the_conduction_band_bottom_percent": {"Fe 3d": 78, "Se 4p": 9, "S 3p": 8, "the rest": 5}, "shares_of_the_highest_filled_state_percent": {"S 3p": 49, "Se 4p": 33, "Fe 3d": 16, "the rest": 2}, "shares_of_the_lowest_empty_state_percent": {"Fe 3d": 85, "Se 4p": 6, "S 3p": 4, "the rest": 5}}, "structure": {"cell": {"a": 7.137, "b": 11.382, "c": 5.515, "beta": 113.65}, "sites": [["K", "2a", 0, 0, 0], ["K", "2b", 0, 0.28, 0.5], ["Fe", "2a", 0, 0.6421, 0], ["Fe", "2b", 0, 0.6496, 0.5], ["Se", "4c", 0.2063, 0.5268, 0.3624], ["S", "4c", 0.1923, 0.7521, 0.8565]], "relaxed_in": "r²SCAN+rVV10", "starting_structure": "a calculated one from the Materials Project"}, "ground_state": {"method": "r²SCAN+rVV10", "program": "our DFT code", "energy_above_hull_meV_per_atom": 3, "magnetic_order": "ferrimagnetic"}, "notes_on_the_results": {"notes": ["The highest energy at which K 3p holds most of the states is −13.56 eV, and the next band begins 0.10 eV above that.", "The remaining notes are on the crystal's structure and ground state.", "Its opposed Fe moments are equal, as in an antiferromagnet, and it counts as ferrimagnetic only because no symmetry relates their sites."]}, "run_times": {"this_property": ["Our DFT code, r²SCAN+rVV10 single point with density of states (8 atoms, 5×5×5 k-mesh, 1,100-point k-mesh for the density of states, spin-polarised): 61 s on 16 vCPUs (AMD EPYC)."]}}